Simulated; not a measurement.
{"formula": "MnSb4Se7", "space_group": "Cm", "property": "band gap and magnetic moments under pressure", "method": {"name": "r²SCAN+rVV10, from cells of slightly less and more volume with the shape and atoms relaxed, at 0 K", "program": "dft", "known_error": "In our tests of r²SCAN on nine mostly stiff crystals without moments, the gap's dE/d ln V was on average 1.0 eV from the measured one and its dE/dP 7 meV per GPa, though a soft crystal's error per GPa can be many times that, and those tests say nothing of a magnet's slopes."}, "notes": ["Its molecules, chains or layers are only weakly bound to one another, so the modulus, and any slope per GPa, is rough.", "The slopes leave out spin–orbit coupling, which can change them.", "The remaining notes are on the crystal's structure and ground state.", "A non-collinear magnetic order, of which none was calculated, may be lower.", "Without a U, the gap in r²SCAN+rVV10 of a compound with moments on an open d shell can be several times too narrow.", "With spin–orbit coupling a gap in r²SCAN+rVV10 is usually too narrow, so it needn't be nearer the real one than the gap without.", "r²SCAN+rVV10 can choose the wrong magnetic order, or give one to a crystal that really has none."], "caution": "Some of these results are doubtful; see the notes after them.", "values": {"gap_slope_with_pressure_meV_per_GPa": -35.2, "gap_slope_with_log_volume_eV": 0.98, "least_direct_gap_slope_with_log_volume_eV": 0.98, "log_moment_slope_with_log_volume": 0.03, "hydrostatic_bulk_modulus_GPa": 27.9}, "structure": {"cell": {"a": 13.279, "b": 4.002, "c": 12.517, "beta": 103.85}, "sites": [["Mn", "2a", 0, 0, 0], ["Sb", "2a", 0.1147, 0, 0.4419], ["Sb", "2a", 0.2627, 0, 0.8632], ["Sb", "2a", 0.4195, 0, 0.5733], ["Sb", "2a", 0.7468, 0, 0.1614], ["Se", "2a", 0.0771, 0, 0.6413], ["Se", "2a", 0.1196, 0, 0.1985], ["Se", "2a", 0.3836, 0, 0.0632], ["Se", "2a", 0.4634, 0, 0.3776], ["Se", "2a", 0.6294, 0, 0.9592], ["Se", "2a", 0.7768, 0, 0.4673], ["Se", "2a", 0.8795, 0, 0.803]], "relaxed_in": "r²SCAN+rVV10", "starting_structure": "a calculated one from the Alexandria database"}, "ground_state": {"method": "r²SCAN+rVV10", "program": "dft", "energy_above_hull_meV_per_atom": 21, "band_gap_eV": 0.7, "band_gap_with_spin_orbit_eV": 0.54, "magnetic_order": "antiferromagnetic"}, "notes_on_the_results": {"notes": ["With 2% less and more volume (steps of 0.02 in ln V), and the shape and atoms relaxed, in the same magnetic order, the pressure changes by +0.61 and −0.51 GPa, which is a bulk modulus of 27.9 GPa. Each 1% of volume changes a by 0.20%, b by 0.14% and c by 0.60%, and the angles too.", "The r²SCAN+rVV10 gap changes by −23 meV when squeezed and by +17 meV when stretched, so dE/d ln V is 0.98 eV and dE/dP is −35.2 meV per GPa.", "The gap stays direct, so the least direct gap has nearly the same slope.", "The integral of the spin density's size, which is 0.41 μB per atom, changes by −0.06% when squeezed and by +0.05% when stretched, so d ln m/d ln V is 0.03.", "Its elastic constants didn't settle whether the structure is mechanically stable, and these results are for it with its symmetry kept.", "A slope of under 1 eV in the volume is within the method's error, so even its sign is unsure.", "The remaining notes are on the crystal's structure and ground state.", "The ground state's band edges weren't searched for again with spin–orbit coupling, so its gap with that may be too wide."]}, "run_times": {"this_property": ["r²SCAN+rVV10 relaxation in a fixed cell, 7 runs (24 atoms, 60 k-points, spin-polarised): from 70 s (3 steps) to 3.6 min (7 steps) on 16 vCPUs, summing to 13 min.", "r²SCAN+rVV10 single point with band energies, 3 runs (24 atoms, 60 k-points, bands at 50 k-points, spin-polarised): 69 to 79 s each on 16 vCPUs (AMD EPYC), summing to 3.7 min.", "Together these used 4.5 vCPU-hours."]}}